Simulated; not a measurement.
{"formula": "Ba2NdSbO6", "space_group": "R-3", "property": "lattice thermal conductivity", "of": {"temperature_K": 600}, "method": {"name": "the phonons' Boltzmann equation with three-phonon, four-phonon and isotope scattering, and wave-like tunnelling between branches, on forces from r²SCAN", "program": "Our DFT code, phono3py 4.13 and FourPhonon 1.3, with our own scripts for the force constants", "known_error": "In our tests near 300 K, some in PBEsol, crystals that were too anharmonic for this method or had imaginary modes came out at 0.3 to 4 times the measured value."}, "notes": ["The crystal is taken as perfectly ordered, and any mixing of its elements on one kind of site, as in a solid solution, would usually lower the conductivity, and greatly if their masses differ widely.", "Wavevectors q are in the reciprocal axes of the conventional cell.", "Our tests of these vibrations against measurement had no crystal with a partly filled 4f shell in the core.", "The values leave out spin–orbit coupling.", "The remaining notes are on the crystal's structure and ground state.", "Nd is calculated as trivalent, with its 4f electrons held in the core, so their moment and levels are left out. Its PAW file is pslibrary's, regenerated with an added f projector that was set by agreement with VASP.", "The gap in r²SCAN is usually too narrow, but the 4f levels that are left out, above all Pr's and Tb's, can really lie inside a wide gap, and make the real one narrower still.", "The ground state's values with spin–orbit coupling are our DFT code's without it, plus the changes that VASP finds in r²SCAN, since our DFT code can't add it with our PAW files that hold 4f electrons in the core."], "caution": "Some of these results are doubtful; see the notes after them.", "structure": {"cell": {"a": 6.087, "c": 14.798}, "sites": [["Ba", "6c", 0, 0, 0.251], ["Nd", "3a", 0, 0, 0], ["Sb", "3b", 0, 0, 0.5], ["O", "18f", 0.0273, 0.4727, 0.2443]], "relaxed_in": "r²SCAN", "starting_structure": "a calculated one from the Materials Project"}, "values": {"conductivity_W_per_m_K": null}, "ground_state": {"method": "r²SCAN", "program": "our DFT code", "energy_above_hull_meV_per_atom": 0, "magnetic_order_without_4f_moments": "none"}, "notes_on_the_results": {"notes": ["The conductivity isn't settled, since at 600 K the calculated widths of its phonons are on average 11.0% of their frequencies, and we trust this perturbation theory only up to 8%. Without four-phonon scattering, whose calculated rates are unsure once they are so high, the mean width would be 6.1%. The fitted force constants give no imaginary phonon.", "The solution itself came to 0.95 W/(m K), as a mean over directions. That and the figures below may be far off, and count as no values. In our tests, crystals that were too anharmonic mostly came out at 0.4 to 0.9 times their measured conductivities, but CuI at 4 times. The force constants were fitted to the forces in 142 randomly displaced supercells, with Born charges found by perturbation theory in our DFT code with r²SCAN.", "By direction, the solution came to 0.95 W/(m K) in the plane of a and b, and 0.95 along c.", "The heat capacity is 2.48 MJ/(m³ K). In displacements as large as classical thermal motion's, the cubic forces are 20% of the harmonic ones. The strongest bonds set that figure, which says little of a loosely held atom. Over all the modes, most of which carry little heat, the phonons' widths are on average 11.0% of their frequencies, and would be 6.1% without four-phonon scattering. Four-phonon collisions make 37% of the scattering of those that carry the heat.", "Half of the heat is carried by phonons below 137 cm⁻¹, and nine tenths below 549, in a spectrum that reaches 740 and whose widest gap runs from 427 to 529. Half is carried by free paths of over 0.64 nm, in modes that hold 11% of the heat capacity. Half is carried by phonons that are faster than 1.9 km/s, and half by those that live longer than 0.37 ps. These medians follow whichever modes still carry the heat, so more scattering can raise them.", "By frequency, in steps of 100 cm⁻¹ from zero, the shares of the heat are 32, 39, 8, 7, 3 and 9%, with 3% above 600. By branch, counted from the lowest at each wavevector, the first 6 carry 9, 11, 4, 3, 3 and 2%, and the other 24 together 69%.", "These are the 8 modes with the largest shares of the heat on this mesh of 1,215 wavevectors, each with its number of equivalent wavevectors, its frequency, speed and lifetime, and their joint share: branch 2 at q = (1/9, 0, 0), ×6, 21 cm⁻¹, 3.2 km/s, 0.99 ps, 0.6%; branch 3 at q = (0, 0, 1/5), ×2, 24 cm⁻¹, 5.4 km/s, 1.4 ps, 0.5%; branch 1 at q = (1/9, 0, 1/5), ×6, 22 cm⁻¹, 3.6 km/s, 0.80 ps, 0.5%; branch 1 at q = (1/9, 0, 2/5), ×6, 32 cm⁻¹, 2.8 km/s, 1.7 ps, 0.5%; branch 1 at q = (1/9, 0, 0), ×6, 15 cm⁻¹, 3.2 km/s, 0.74 ps, 0.5%; branch 3 at q = (0, 0, 2/5), ×2, 48 cm⁻¹, 5.0 km/s, 1.6 ps, 0.5%; branch 1 at q = (0, 1/9, 1/5), ×6, 21 cm⁻¹, 3.4 km/s, 0.83 ps, 0.5%; branch 2 at q = (0, 1/9, 2/5), ×6, 33 cm⁻¹, 2.7 km/s, 1.6 ps, 0.4%. The modes nearest Γ also stand for the longer waves that the mesh misses, so their shares, and those of the lowest frequencies, depend on the mesh. The four-phonon rates are sampled at random, so the lifetime and share of a mode that is scattered mostly that way can be far off.", "It would be 39% higher without four-phonon scattering, the same with one isotope of each element, and 1% lower by relaxation times, which treat every collision as resisting the flow. Tunnelling between modes gives 53% of it, or 0.50 W/(m K), which is left out of the shares of the heat above. In grains of 100 nm, whose walls scatter every phonon, it is 0.95 W/(m K), or 100% as much. That includes 0.50 W/(m K) of tunnelling, which was calculated again with the walls' scattering added to the modes' widths. Of the heat in those grains, tunnelling aside, half is carried below 138 cm⁻¹ and nine tenths below 549, and the lowest three branches carry 23%. Tunnelling isn't calculated again for the mean values without four-phonon scattering and with one isotope of each element, but is held at 0.50 W/(m K).", "By the fitted force constants, the lowest optical mode at Γ is 28 cm⁻¹, with 94% of its kinetic energy on O; and the lowest mode of the waves that double the cell, at q = (1/2, 0, 1/2), is 59 cm⁻¹, moving the atoms mostly perpendicular to c, with 63% of its kinetic energy on Ba, 19% on O and 18% on Nd. Under 40 cm⁻¹ the fit can be off by tens of cm⁻¹, and can hide a weak instability. A mode can be low because its atoms are heavy, so these shares needn't show which atom is held most loosely.", "At 600 K its phonons are strongly damped. Heat then also shifts their frequencies, which is left out, and can change the value by a third or more. The 4f levels of Nd, which scatter phonons and hold heat in a real crystal, are left out.", "A separate calculation of its harmonic spectrum, by frozen waves, found no imaginary mode at its own wavevectors."]}, "run_times": {"this_property": ["Drawing of randomly displaced supercells: 2 s on 4 vCPUs (Intel Xeon).", "Our DFT code, r²SCAN single point, 124 runs: from 9 s (30 atoms, 4 k-points) to 21 s (40 atoms, 2×2×2 k-mesh) on 4 vCPUs (AMD EPYC), summing to 33 min.", "Our DFT code, r²SCAN single point, 22 runs (50 atoms): from 8 s to 15 s (both of those: 2×2×2 k-mesh) on 16 vCPUs (AMD EPYC), summing to 4.0 min.", "Our DFT code, r²SCAN DFPT permittivity and Born charges with their ground state (10 atoms, 4×4×4 k-mesh, 4×4×4 k-mesh for the field's response in a reduced basis, 8×8×8 k-mesh for the sum of the electric susceptibility): 58 s on 16 vCPUs (AMD EPYC).", "phono3py and FourPhonon, phonon Boltzmann transport with three-phonon scattering and randomly sampled four-phonon processes, after a fit of force constants to given forces (10 atoms, 1,215 three-phonon q-points): 4.5 min on 16 vCPUs (AMD EPYC).", "Together these used 4.7 vCPU-hours."]}}